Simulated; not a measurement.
{"formula": "Bi3SbS6", "space_group": "Cmc2_1", "property": "lattice thermal conductivity", "of": {"temperature_K": 300}, "method": {"name": "harmonic phonons by finite displacements in r²SCAN+rVV10", "program": "Our DFT code for the forces and phonopy 4.13 for the interpolation, with our own scripts for the force constants and sums", "known_error": "In our tests of r²SCAN, 11 of 136 crystals with a measured structure had an imaginary mode, and in 7 crystals whose lowest mode was at 20i to 73i cm⁻¹, VASP's lay within 9 cm⁻¹ of it."}, "notes": ["Wavevectors q are in the reciprocal axes of the conventional cell. After ≡ comes the shortest equivalent one.", "The vibrations are calculated without spin–orbit coupling, which can shift them with such heavy atoms.", "The remaining notes are on the crystal's structure and ground state.", "Without spin–orbit coupling, the gap in r²SCAN+rVV10 of a compound of Pb, Bi or Po can be far wider than the real one, as it is in PbTe and Bi₂Te₃.", "With spin–orbit coupling a gap in r²SCAN+rVV10 is usually too narrow, so it needn't be nearer the real one than the gap without."], "values": {"conductivity_W_per_m_K": null}, "structure": {"cell": {"a": 10.913, "b": 13.848, "c": 6.943}, "sites": [["Bi", "4a", 0, 0.1066, 0], ["Bi", "8b", 0.1926, 0.39, 0.0268], ["Sb", "4a", 0, 0.3297, 0.5851], ["S", "4a", 0, 0.2652, 0.2098], ["S", "4a", 0, 0.476, 0.8389], ["S", "8b", 0.1613, 0.2376, 0.7574], ["S", "8b", 0.1724, 0.0297, 0.2379]], "relaxed_in": "r²SCAN+rVV10", "starting_structure": "a calculated one from the Alexandria database"}, "ground_state": {"method": "r²SCAN+rVV10", "program": "our DFT code", "energy_above_hull_meV_per_atom": 92, "magnetic_order": "none"}, "notes_on_the_results": {"notes": ["No conductivity was calculated, since the Boltzmann equation needs every phonon to be real.", "There are imaginary modes at 6 of the 6 wavevectors that were calculated. The lowest calculated mode is 41i cm⁻¹ at the zone-boundary point q = (1, 0, 0) ≡ (0, 1, 0). It has 51% of its kinetic energy on Sb, 33% on S and 17% on Bi. So the crystal would distort at 0 K, unless zero-point motion prevents it. Heat can make such a structure stable, which harmonic phonons can't show.", "The remaining notes are on the crystal's structure and ground state.", "Another structure of this formula, one from Alexandria in space group P2_1/m, lies 60 meV per atom below the crystal."]}, "run_times": {"this_property": ["Our DFT code, r²SCAN+rVV10 single point, 146 runs: from 19 s (20 atoms, 64 k-points) to 3.5 min (40 atoms, 32 k-points) on 16 vCPUs, summing to 3.2 h.", "Our DFT code, r²SCAN DFPT permittivity and Born charges with their ground state (20 atoms, 36 k-points, further k-points of its own for the field's response): 99 s on 16 vCPUs (Intel Xeon).", "phonopy, phonon spectrum and thermal properties from given force constants (20 atoms): 3 s on 4 vCPUs (AMD EPYC).", "phonopy, phonon density of states from given force constants (20 atoms): 1 s on 4 vCPUs (AMD EPYC).", "Together these used 52 vCPU-hours."]}}